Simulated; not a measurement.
{"formula": "Ca(BF4)F", "space_group": "C2/c", "property": "lattice thermal conductivity", "of": {"temperature_K": 300}, "method": {"name": "harmonic phonons by finite displacements in r²SCAN", "program": "Our DFT code for the forces and phonopy 4.13 for the interpolation, with our own scripts for the force constants and sums", "known_error": "In our tests of r²SCAN, 11 of 136 crystals with a measured structure had an imaginary mode, and in 7 crystals whose lowest mode was at 20i to 73i cm⁻¹, VASP's lay within 9 cm⁻¹ of it."}, "notes": ["Wavevectors q are in the reciprocal axes of the conventional cell.", "The remaining notes are on the crystal's structure and ground state.", "The gap of a halide in r²SCAN is typically 25 to 35% too narrow, by our tests."], "values": {"conductivity_W_per_m_K": null}, "structure": {"cell": {"a": 8.116, "b": 7.538, "c": 7.987, "beta": 118.88}, "sites": [["Ca", "4c", 0.25, 0.25, 0], ["B", "4e", 0, 0.1432, 0.25], ["F", "4e", 0, 0.6657, 0.25], ["F", "8f", 0.0906, 0.249, 0.1761], ["F", "8f", 0.1332, 0.0354, 0.3967]], "relaxed_in": "r²SCAN", "starting_structure": "a calculated one from the Alexandria database"}, "ground_state": {"method": "r²SCAN", "program": "our DFT code", "energy_above_hull_meV_per_atom": 74, "magnetic_order": "none"}, "notes_on_the_results": {"notes": ["No conductivity was calculated, since the Boltzmann equation needs every phonon to be real.", "There are imaginary modes at 2 of the 11 wavevectors that were calculated. The lowest calculated mode is 18i cm⁻¹ at q = (3/4, 0, −3/8). It has 76% of its kinetic energy on F and 19% on Ca. F moves furthest. So the crystal would probably distort at 0 K, unless zero-point motion prevents it. Heat can make such a structure stable, which harmonic phonons can't show. The interpolation between the waves goes down to 29i cm⁻¹, which may be its own error."]}, "run_times": {"this_property": ["Our DFT code, r²SCAN single point, 32 runs (14 atoms): from 8 s (48 k-points) to 21 s (64 k-points) on 4 vCPUs (AMD EPYC), summing to 7.5 min.", "Our DFT code, r²SCAN single point, 157 runs: from 6 s (28 atoms, 32 k-points) to 2.3 min (112 atoms, 9 k-points) on 16 vCPUs, summing to 59 min.", "Our DFT code, r²SCAN DFPT permittivity and Born charges with their ground state (14 atoms, 45 k-points, further k-points of its own for the field's response): 11 s on 16 vCPUs (AMD EPYC).", "phonopy, phonon spectrum and thermal properties from given force constants (14 atoms): 19 s on 4 vCPUs (Intel Xeon).", "phonopy, phonon density of states from given force constants (14 atoms): 7 s on 4 vCPUs (Intel Xeon).", "Together these used 16 vCPU-hours."]}}